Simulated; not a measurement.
{"formula": "Ca5MnO6", "space_group": "C2/m", "property": "Bader charges", "method": {"name": "r²SCAN+U (U = 1.7 eV on Mn), with Bader's analysis of the density", "program": "our DFT code", "known_error": "In our tests on over 100 crystals, our DFT code's and VASP's mean charges of an element differed by 0.01 e in the median, and by about 0.3 e at most, in perchlorates, where our DFT code's match a calculation with all the electrons."}, "notes": ["A Bader charge is not an oxidation state: in a salt it's usually smaller, and in an alloy it also counts how the atoms share the space.", "Our own script averages the atoms' charges, and gives any maximum of the density on a bond between two like atoms of a non-metal or metalloid to those atoms.", "The remaining notes are on the crystal's structure and ground state.", "In our tests on oxides of divalent Mn or Ni, the gap in r²SCAN with a U was mostly too narrow, by up to 1.8 eV.", "r²SCAN+U can choose the wrong magnetic order, or give one to a crystal that really has none."], "structure": {"cell": {"a": 17.358, "b": 3.354, "c": 5.802, "beta": 109.39}, "sites": [["Ca", "2a", 0, 0, 0], ["Ca", "4i", 0.1647, 0, 0.8299], ["Ca", "4i", 0.335, 0, 0.6657], ["Mn", "2d", 0, 0.5, 0.5], ["O", "4i", 0.0793, 0, 0.4197], ["O", "4i", 0.2491, 0, 0.2521], ["O", "4i", 0.418, 0, 0.0893]], "relaxed_in": "r²SCAN+U (U = 1.7 eV on Mn)", "starting_structure": "a calculated one from the Materials Project"}, "values": {"mean_charges_e": {"Ca": 1.52, "Mn": 1.45, "O": -1.51}, "mean_basin_volumes_Å3": {"Ca": 11.4, "Mn": 11.0, "O": 15.2}}, "ground_state": {"method": "r²SCAN+U", "program": "our DFT code", "energy_above_hull_meV_per_atom": 16, "magnetic_order": "antiferromagnetic"}, "run_times": {"this_property": ["Our DFT code, r²SCAN+U single point with Bader charges (24 atoms, 144 k-points, spin-polarised): 47 s on 16 vCPUs (AMD EPYC)."]}}